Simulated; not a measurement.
{"formula": "SrZnCmRuO6", "space_group": "Pc", "property": "relaxed structure and formation energy", "method": {"name": "r²SCAN", "program": "dft", "known_error": "On compounds of Pa to Cm in our tests, with or without rVV10, it missed over 50 measured formation enthalpies by 0.07 to 0.08 eV per atom and 147 volumes by 2.2% on average."}, "notes": ["DFT took every step of the relaxation. No distortion of lower symmetry was looked for, except any that an order of spins or orbitals brings, so the crystal may be unstable against one.", "The values with spin–orbit coupling rest on a further run, with no atom moved and the spins started along c. All the others leave it out. With Pa to Cm we haven't tested the coupling's effect on the formation energy against measurement, and it can differ much between functionals and between programs.", "The hull is built from a list of measured and predicted phases of these elements, in the same method. Most of those were relaxed by a learned potential and then loosely by DFT, which in a few left the potential's cell as it was.", "In our tests the cohesive energies of 22 transition metals missed by 0.4 eV per atom on average, and a compound carries its elements' errors in proportion.", "In our tests the cohesive energies of Th to Cm missed by up to 1 eV per atom.", "The density takes Cm's mass number as 247.", "A label such as O1 counts that element's sites, in the structure's order.", "Our list of phases has no other structure of this formula, so none was compared.", "Nearly all the compounds of Cm from which the hull is built are copies of like elements' compounds, so a missing competing phase is likelier than usual.", "Curium has no stable isotope, so this crystal is radioactive.", "Its gap is called direct or indirect in the zone of the magnetic cell, which is twice as large as the crystal's primitive cell and folds its bands.", "With spin–orbit coupling a gap in r²SCAN is usually too narrow, so it needn't be nearer the real one than the gap without.", "The magnetic orders were compared without spin–orbit coupling, which is strong on Ru, and can change which is lowest.", "r²SCAN can choose the wrong magnetic order, or give one to a crystal that really has none."], "caution": "Some of these results are doubtful; see the notes after them.", "values": {"formation_energy_eV_per_atom": -2.319, "energy_above_hull_meV_per_atom": 8, "cohesive_energy_eV_per_atom": 5.36, "band_gap_eV": 1.31, "gap_is_direct": false, "least_direct_gap_eV": 1.35, "density_g_per_cm3": 8.14, "volume_Å3_per_atom": 12.17, "magnetic_order": "antiferromagnetic", "kind_of_order_is_decided_in_this_method": false, "net_moment_μB_per_formula_unit": 0.0, "formation_energy_with_spin_orbit_eV_per_atom": -2.312, "band_gap_with_spin_orbit_eV": 1.14, "dimensions_of_bonding": 3, "is_polar": true, "nearest_neighbours_Å": {"Ru–O": 1.94, "Zn–O": 2.06, "Cm–O": 2.34, "Sr–O": 2.45}, "neighbours": {"Sr": "12 O (8 at 2.45 to 2.76 and 4 at 3.11 to 3.32 Å) and 1 Zn at 3.20 Å", "Zn": "6 O at 2.06 to 2.13 Å [ZnO₆ octahedron, angles 85 to 94°]", "Cm": "8 O at 2.34 to 2.78 Å [1 more O at 3.25 Å]", "Ru": "6 O at 1.94 to 1.98 Å [RuO₆ octahedron, angles 85 to 94°]", "O1": "1 Ru at 1.98 Å, 1 Zn at 2.06 Å (Ru–O–Zn 149°), 1 Cm at 2.34 Å and 2 Sr at 2.58 and 3.20 Å", "O2": "1 Ru at 1.94 Å, 1 Zn at 2.06 Å (Ru–O–Zn 156°), 1 Cm at 2.39 Å and 1 Sr at 2.45 Å", "O3 and O5": "1 Ru at 1.97 Å, 1 Zn at 2.07 to 2.10 Å (Ru–O–Zn 148 to 149°), 1 Cm at 2.37 to 2.39 Å and 2 Sr at 2.69 to 2.76 Å", "O4 and O6": "1 Ru at 1.96 Å, 1 Zn at 2.12 to 2.13 Å (Ru–O–Zn 157 to 158°), 1 Sr at 2.48 to 2.49 Å and 2 Cm at 2.51 to 2.78 Å"}, "shortest_distances_of_other_pairs_Å": {"Cm–Ru": 3.19, "Zn–Cm": 3.22, "Sr–Ru": 3.24, "Sr–Cm": 3.78, "Zn–Ru": 3.88}, "lowest_mixture_of_other_formulas": [{"formula": "Sr3ZnRu2O9", "space_group": "P2_1/c", "share_of_atoms": 0.5, "formation_energy_eV_per_atom": -2.139, "structure_is_by_analogy": true}, {"formula": "Cm3RuO7", "space_group": "Pna2_1", "share_of_atoms": 0.367, "formation_energy_eV_per_atom": -2.832, "structure_is_by_analogy": true}, {"formula": "ZnO", "space_group": "P6_3mc", "share_of_atoms": 0.133, "formation_energy_eV_per_atom": -1.636, "structure_is_from": "the Materials Project"}], "energy_above_that_mixture_meV_per_atom": 8}, "structure": {"cell": {"a": 5.518, "b": 5.657, "c": 9.548, "beta": 125.22}, "sites": [["Sr", "2a", 0, 0.211, 0], ["Zn", "2a", 0.2567, 0.2394, 0.7486], ["Cm", "2a", 0.5215, 0.3095, 0.4993], ["Ru", "2a", 0.7573, 0.2471, 0.2507], ["O", "2a", 0.0992, 0.2324, 0.4937], ["O", "2a", 0.447, 0.2766, 0.0074], ["O", "2a", 0.5139, 0.0575, 0.2983], ["O", "2a", 0.5904, 0.4784, 0.7932], ["O", "2a", 0.8956, 0.0414, 0.7023], ["O", "2a", 0.9961, 0.4591, 0.2139]], "relaxed_in": "r²SCAN", "before_relaxation": {"source": "a guess, made by putting other elements into another crystal's structure, with its cell estimated from like compounds, by learned potentials and a fit to DFT's volumes", "space_group": "Pc", "cell": {"a": 5.527, "b": 5.632, "c": 9.569, "beta": 125.26}, "sites": [["Sr", "2a", 0, 0.2102, 0], ["Zn", "2a", 0.257, 0.2395, 0.7488], ["Cm", "2a", 0.5213, 0.3086, 0.499], ["Ru", "2a", 0.759, 0.2475, 0.2514], ["O", "2a", 0.0971, 0.2329, 0.4928], ["O", "2a", 0.4445, 0.278, 0.0082], ["O", "2a", 0.5147, 0.0571, 0.2986], ["O", "2a", 0.5926, 0.4772, 0.7947], ["O", "2a", 0.8966, 0.0411, 0.7026], ["O", "2a", 0.9924, 0.4602, 0.2109]]}}, "notes_on_the_results": {"notes": ["Through its 12 O, Sr shares faces with 4 Zn, 4 Cm and 4 Ru, an edge with 1 Cm, and corners with 12 Sr and 1 Cm. Through its 6 O, Zn shares faces with 4 Sr and 1 Cm, edges with 2 Cm, and corners with 1 Cm and 6 Ru. Through its 8 O, Cm shares faces with 4 Sr, 1 Zn and 1 Ru, edges with 1 Sr, 2 Zn and 2 Ru, and corners with 1 Sr, 1 Zn, 4 Cm and 1 Ru. Through its 6 O, Ru shares faces with 4 Sr and 1 Cm, edges with 2 Cm, and corners with 6 Zn and 1 Cm.", "The formation energy is relative to fcc Sr (ferromagnetic in r²SCAN, unlike the real metal; the moments lower that metal by about 8 meV per Sr atom), hcp Zn, antiferromagnetic distorted double hcp Cm, hcp Ru and O₂ molecules.", "The relaxed crystal is itself among the listed phases, one built by analogy with a form of SrNdZnRuO₆.", "The magnetic order is undecided, since the lowest states are too close to rank with confidence.", "The gap depends on the order: in r²SCAN and on the same k-points, another state, with a net moment of 4.0 μB per formula unit, has a gap that is 0.18 eV narrower.", "Its band edges weren't searched for again with spin–orbit coupling, so its gap with that may be too wide.", "Without a U, the gap in r²SCAN of a compound with moments on an open d shell can be several times too narrow."]}, "run_times": {"relaxation_and_ground_state": ["r²SCAN single point (20 atoms, 36 k-points, spin-polarised): 2.1 min on 4 vCPUs (Intel Xeon).", "r²SCAN single point, 24 runs (spin-polarised): from 23 s (40 atoms, 32 k-points, light settings) to 2.6 min (20 atoms, 192 k-points) on 16 vCPUs, summing to 28 min.", "r²SCAN relaxation, 3 runs (spin-polarised): from 2.0 min (20 atoms, 36 k-points, 6 steps) to 4.3 min (20 atoms, 72 k-points, 6 steps) on 16 vCPUs (Intel Xeon), summing to 10 min.", "r²SCAN single point with band energies, 4 runs (40 atoms, spin-polarised): from 2.5 min (12 k-points, bands at 14 k-points) to 7.2 min (80 k-points, bands at 61 k-points) on 16 vCPUs, summing to 17 min.", "r²SCAN+SOC single point with band energies (40 atoms, 12 k-points, bands at 14 k-points): 13 min on 16 vCPUs (Intel Xeon).", "Together these used 18 vCPU-hours."]}}